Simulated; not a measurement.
{"formula": "Pt", "space_group": "Fm-3m", "property": "the elastic constants, and the bulk, shear and Young's moduli", "method": {"name": "small strains, starting from the crystal as relaxed in OFR2", "program": "VASP 6.6.1", "run_in": "OFR2", "as_run": ["VASP strained the relaxed crystal, in OFR2."], "in_general": "The cell is strained slightly along each independent direction, its atoms are relaxed, and the elastic constants are read from the stresses, in the ground state's own method and magnetic order. The moduli are Hill's means for a dense polycrystal at 0 K. They say how a perfect crystal gives at first, and nothing of when it yields or breaks. Our DFT code, VASP or ABINIT gives the forces and stresses, and our own scripts fit the constants to them. Outside our DFT code they also relax the atoms, and they correct VASP's stress for its cutoff."}, "notes": ["VASP strained the relaxed crystal, in OFR2."], "structure": {"cell": {"a": 3.923}, "sites": [["Pt", "4a", 0, 0, 0]], "relaxed_in": "OFR2", "starting_structure": "a measured one from the Crystallography Open Database"}, "values": {"bulk_modulus_in_GPa": 282, "shear_modulus_in_GPa": 55, "Young's_modulus_in_GPa": 155}, "notes_on_the_results": {"notes": ["Elastic constants in GPa (atoms relaxed under strains of about 2%): C₁₁ = 343, C₁₂ = 251, C₄₄ = 61.3.", "A polycrystal, by Hill's mean: bulk modulus 282 GPa, shear modulus 54.9 GPa, Young's modulus 155 GPa, Poisson's ratio 0.41."]}, "run_times": {"this_calculation": ["The learned potential PET-OMat, finite-difference Hessian to precondition DFT's relaxation, 2 runs (1 atom): 1 s each on 4 vCPUs (Intel Xeon).", "VASP, OFR2 relaxation in a fixed cell for the elastic constants, 2 runs (1 atom, 29×29×29 k-mesh, 1 step): 3.0 to 3.3 min each on 16 vCPUs (AMD EPYC).", "Together these used 1.7 vCPU-hours."]}}